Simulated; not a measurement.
{"formula": "BaCuScSe3", "space_group": "Cmcm", "property": "effective masses", "method": {"name": "r²SCAN without spin–orbit coupling or phonons, as the bare bands' conductivity masses, averaged over each edge's carriers at 300 K", "program": "The DFT code and BoltzTraP2 26.3.1", "known_error": "In our tests against HSE06 with spin–orbit coupling, r²SCAN's mean masses were 8% off for the electrons of 12 semiconductors and 13% off for the holes of nine, which were mostly too light."}, "notes": ["A carrier's mass is the harmonic mean over directions.", "The distance to the next band is the least at one k-point, among the states within 0.1 eV of the edge.", "Coordinates of k are in the reciprocal axes of the conventional cell.", "The remaining notes are on the crystal's structure and ground state.", "r²SCAN puts Cu's and Ag's filled d levels too high, so such a compound's gap is typically 0.6 to 1.1 eV too narrow, and can close."], "structure": {"cell": {"a": 4.061, "b": 13.928, "c": 10.247}, "sites": [["Ba", "4c", 0, 0.2525, 0.25], ["Cu", "4c", 0, 0.5329, 0.25], ["Sc", "4a", 0, 0, 0], ["Se", "4c", 0, 0.9345, 0.25], ["Se", "8f", 0, 0.3709, 0.5532]], "relaxed_in": "r²SCAN", "starting_structure": "a calculated one, made by putting other elements into a structure from the Materials Project or the Crystallography Open Database and relaxing it with the learned potential PET-OMat"}, "values": {"electron_mass_mₑ": 0.71, "electron_masses_by_direction_mₑ": {"along a": 0.39, "along b": 1.2, "along c": 1.2}, "electron_density_of_states_mass_mₑ": 0.8, "effective_density_of_conduction_states_at_300_K_per_cm3": 1.8e+19, "conduction_bottom_at": "zone-boundary point k = (0, 1, 0)", "distance_to_the_next_conduction_band_eV": 0.25, "hole_mass_mₑ": 0.63, "hole_masses_by_direction_mₑ": {"along a": 0.32, "along c": 0.94, "along b": 1.6}, "hole_density_of_states_mass_mₑ": 0.72, "effective_density_of_valence_states_at_300_K_per_cm3": 1.5e+19, "valence_top_at": "Γ", "distance_to_the_next_valence_band_eV": 0.05}, "ground_state": {"method": "r²SCAN", "program": "dft", "energy_above_hull_meV_per_atom": 0, "magnetic_order": "none"}, "run_times": {"this_property": ["r²SCAN single point with band energies (12 atoms, 96 k-points, bands at 42 k-points): 24 s on 4 vCPUs (AMD EPYC).", "r²SCAN single point with band energies, 5 runs (12 atoms, 96 k-points): from 14 s (bands at 107 k-points) to 32 s (bands at 320 k-points) on 16 vCPUs (AMD EPYC), summing to 2.0 min.", "BoltzTraP2, band interpolation and Boltzmann transport (12 atoms, 6 bands, 476 irreducible k-points): 12 s on 4 vCPUs (AMD EPYC).", "Together these used 34 vCPU-minutes."]}}